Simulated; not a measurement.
{"formula": "Ag5AuF8", "space_group": "I-4", "property": "orbital make-up of the electronic states", "method": {"name": "r²SCAN, with Löwdin's projections of the states", "program": "our DFT code", "known_error": "In our tests on 61 crystals, our DFT code and VASP agreed within 0.05 eV on a centre and 1 point on a share nine times in ten, but another choice of orbitals often changes a share by 10 to 60% of itself, and typically moves a centre by 0.1 eV, or by 0.3 for an early metal's d and 0.7 for a metal's p."}, "notes": ["Our DFT code projects the states on free atoms' orbitals, made orthogonal by Löwdin's method, and our own script averages over energy, so counts and shares are approximate.", "A shell's centre is the mean energy of the middle 80% of its filled states, over all its element's atoms, and its marks are the means around their 10% and 90% points. Its count includes its share of the bonds, so a formally empty shell has one too.", "What a shell has below the lowest energy that is counted, as in the 2s bands of N, O and F, is left out, so its count can be short.", "Energies are from the valence-band top, and states are counted down to −12 eV. A shell may have gaps between its marks, so its centre is a mean and needn't be a level. Weight in a distant band can pull a mark far out, and the centre too.", "The shares of the highest filled and the lowest empty state are means over any states that are degenerate with them. Those within 0.3 eV can differ, since a flatter band nearby can outweigh that state.", "The rest of the states lies in shells that aren't named, such as most elements' outer s, or in no orbital, as between the atoms. Most metals' empty p shells aren't projected on, so their neighbours' counts and shares take in part of that weight.", "These states are calculated without spin–orbit coupling, which would split Au 5d.", "The remaining notes are on the crystal's structure and ground state.", "r²SCAN puts Cu's and Ag's filled d levels too high, so such a compound's gap is typically 1 to 2 eV too narrow, and can close."], "values": {"filled_shells": {"Ag 4d": {"electrons_per_atom": 9.9, "centre_eV": -1.29, "lower_mark_eV": -3.1, "upper_mark_eV": -0.6}, "Au 5d": {"electrons_per_atom": 8.7, "centre_eV": -4.66, "lower_mark_eV": -7.7, "upper_mark_eV": -2.5}, "F 2p": {"electrons_per_atom": 5.6, "centre_eV": -4.26, "lower_mark_eV": -6.5, "upper_mark_eV": -1.5}}, "shares_within_0.3_eV_of_the_valence_band_top_percent": {"Ag 4d": 70, "F 2p": 28, "the rest": 2}, "shares_within_0.3_eV_of_the_conduction_band_bottom_percent": {"Au 5d": 46, "F 2p": 44, "Ag 4d": 7, "the rest": 4}, "shares_of_the_highest_filled_state_percent": {"Ag 4d": 65, "F 2p": 30, "Au 5d": 4, "the rest": 1}, "shares_of_the_lowest_empty_state_percent": {"Au 5d": 45, "F 2p": 43, "Ag 4d": 9, "the rest": 3}}, "structure": {"cell": {"a": 7.08, "c": 7.847}, "sites": [["Ag", "2a", 0, 0, 0], ["Ag", "8g", 0.1178, 0.2703, 0.6039], ["Au", "2c", 0, 0.5, 0.25], ["F", "8g", 0.0248, 0.224, 0.2594], ["F", "8g", 0.1128, 0.3146, 0.9223]], "relaxed_in": "r²SCAN", "starting_structure": "a calculated one from the Alexandria database"}, "ground_state": {"method": "r²SCAN", "program": "our DFT code", "energy_above_hull_meV_per_atom": 45, "magnetic_order": "none"}, "run_times": {"this_property": ["Our DFT code, r²SCAN single point with density of states (14 atoms, 6×6×6 k-mesh, 11×11×11 k-mesh for the density of states): 43 s on 16 vCPUs (AMD EPYC)."]}}